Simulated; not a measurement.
{"material": "amorphous Ge₄₀As₁₃S₂₄Se₂₃", "family": "selector and phase-change alloys", "design": {"base": "Ge", "second": "S", "second_percent": 24, "third": "As", "third_percent": 13, "fourth": "Se", "fourth_percent": 23}, "nominal_atomic_percent": {"As": 13.0, "Ge": 40.0, "S": 24.0, "Se": 23.0}, "method": "One cell of this glass, which learned potentials quenched from the melt and DFT then relaxed. One cell's values scatter about the glass's. The melts were cooled under a load, which was chosen to bring six trial glasses near their measured densities. So fast a quench leaves more disorder than a real glass has, and the composition may really crystallise or unmix. VASP then calculated the cells in r²SCAN+rVV10 at one k-point, without spin. A cell counts as relaxed if no force is over 0.15 eV/Å. A learned potential proposes how the ions follow a strain or a field, and directions in which it slides are pinned. That can leave one cell's modulus a fifth too high. The moduli are Voigt's averages, an upper bound. Neighbours are counted within 0.4 Å of the sum of their covalent radii but not across four-membered rings, and their means are over the atoms. The mean bond length averages each kind of bond's median. The formation energy is from the elements' crystals and molecules, whose runs had their own cutoff and k-meshes, with no correction. The electrons' responses are plain r²SCAN's. The spectrum is of independent electrons on a finer mesh, with the empty bands raised by HSE06's shift. Tauc's line is fitted where α is 100,000 to 400,000 per cm. The index is at 1550 nm, from that spectrum alone. The index leaves out the defects' absorption, below the Tauc gap or under 0.25 eV in r²SCAN. A nearly gapless cell's index can be a fifth from the others'.", "check_against_measurements": {"summary": "Against measurements on chalcogenide films and glasses, this method's mean error, and its root-mean-square error in a change, were: density 3% low and 4% (32 cases, and 1 with no value); Young's modulus 14% low and 20% (32 cases); index 7% high and 11% (18 cases); dielectric constant κ 4% high and 24% (8 cases, and 2 with no value); Tauc gap 22% low and 29% (27 cases). Over amorphous materials of all sorts, they were 1% high and 2% for 50 bond lengths, and 1% high and 13% for 53 coordination numbers. Between like materials the Tauc gap did no better than predicting no change. There were too few cases to judge dielectric constant κ. No formation energy or thermal conductivity was compared.", "properties": {"density": {"bar": "met", "least_change_taken_as_resolved": "10%"}, "Young's modulus": {"bar": "missed, with an error in a change of 20%, against a bar of 13% and 44% for predicting no change", "least_change_taken_as_resolved": "22%"}, "refractive index": {"bar": "missed, with an error in a change of 11%, against a bar of 3.5% and 22% for predicting no change", "least_change_taken_as_resolved": "13%"}, "mean bond length": {"bar": "missed, with an error in a change of 2.7% among films, against a bar of 2% and 22% for predicting no change", "least_change_taken_as_resolved": "4%"}, "mean coordination number": {"bar": "missed, with an error in a change of 13% (15% among films), against a bar of 10% and 69% for predicting no change", "least_change_taken_as_resolved": "17%"}}, "failed": {"Tauc gap, between like materials": "an error in a change of 29%, against a bar of 9% and 24% for predicting no change"}}, "atoms_in_the_cell": {"As": 14, "Ge": 40, "S": 24, "Se": 23}, "density_g_per_cm3": 4.123, "youngs_modulus_gpa": 30.375, "mean_coordination": 2.871, "mean_bond_length_angstrom": 2.388, "formation_energy_ev_per_atom": -0.133, "bulk_modulus_gpa": 20.574, "shear_modulus_gpa": 12.112, "failures": [], "structure_from_the_learned_potential": {"cubic_cell_side_angstrom": 13.733, "positions_angstrom": {"As": [[8.028, 1.913, 9.713], [4.19, 4.077, 9.255], [1.365, 6.398, 7.182], [1.751, 9.82, 6.087], [2.511, 6.811, 12.346], [1.393, 9.487, 3.687], [2.853, 12.68, 7.396], [2.454, 0.469, 9.349], [0.603, 11.881, 6.805], [7.335, 11.79, 4.096], [0.232, 11.419, 2.647], [4.918, 6.189, 8.25], [4.688, 5.845, 12.868], [0.238, 5.804, 9.3]], "Ge": [[12.86, 1.591, 10.713], [5.672, 12.248, 6.04], [13.525, 8.17, 9.917], [4.555, 10.216, 13.445], [4.511, 5.468, 1.563], [9.36, 10.846, 11.57], [9.115, 13.306, 3.506], [10.989, 7.462, 2.336], [5.626, 5.151, 6.2], [8.5, 3.216, 7.689], [7.57, 11.889, 8.786], [3.871, 3.501, 13.059], [11.042, 1.828, 4.559], [0.068, 4.604, 6.159], [5.65, 13.354, 2.711], [10.787, 2.856, 6.731], [9.108, 3.743, 10.996], [3.54, 8.19, 10.414], [3.732, 8.654, 3.014], [12.308, 3.1, 2.852], [8.479, 8.542, 8.309], [11.841, 11.426, 11.402], [0.982, 11.735, 11.556], [7.205, 6.452, 9.147], [9.98, 0.406, 9.366], [2.34, 12.063, 1.62], [6.436, 6.843, 4.593], [3.197, 0.892, 5.946], [10.306, 7.244, 11.401], [3.133, 3.122, 7.117], [0.273, 12.911, 4.592], [8.183, 9.484, 3.149], [0.329, 7.092, 3.612], [4.156, 13.715, 12.723], [10.841, 5.205, 9.848], [13.608, 8.264, 6.549], [10.379, 11.36, 1.055], [10.553, 4.66, 0.051], [2.268, 5.125, 10.566], [0.442, 4.363, 0.186]], "S": [[2.917, 6.57, 2.648], [5.209, 0.651, 5.007], [11.626, 4.902, 6.552], [12.198, 7.77, 4.889], [3.945, 11.783, 3.118], [2.361, 10.358, 0.083], [5.178, 1.886, 12.181], [1.797, 3.281, 11.988], [9.229, 3.016, 13.135], [8.97, 5.381, 8.083], [6.759, 3.195, 6.319], [0.86, 2.928, 7.416], [3.729, 3.33, 1.546], [12.332, 4.746, 12.438], [0.381, 13.428, 9.832], [3.678, 4.408, 5.335], [11.048, 0.166, 11.363], [7.719, 12.284, 10.979], [12.279, 11.499, 13.658], [5.093, 9.55, 11.429], [4.971, 8.565, 4.868], [8.705, 8.814, 10.76], [10.705, 4.602, 2.289], [6.507, 13.546, 7.819]], "Se": [[8.661, 10.165, 0.005], [12.32, 8.504, 11.922], [12.059, 8.899, 8.224], [9.52, 6.825, 13.692], [8.74, 1.849, 4.024], [9.866, 12.082, 8.154], [11.485, 13.244, 4.836], [3.633, 12.536, 10.684], [1.567, 9.821, 9.922], [6.453, 9.948, 8.142], [13.189, 7.407, 1.382], [10.674, 10.191, 3.089], [11.912, 1.367, 8.241], [2.256, 0.354, 0.345], [0.441, 4.293, 3.801], [13.204, 2.096, 0.962], [5.435, 8.752, 1.304], [5.755, 12.284, 13.717], [1.614, 1.072, 4.142], [7.224, 5.223, 11.222], [6.691, 5.667, 2.528], [8.5, 7.841, 5.079], [9.734, 13.616, 1.274]]}}, "structure_relaxed_by_dft": {"cubic_cell_side_angstrom": 13.81, "positions_angstrom": {"As": [[8.164, 1.857, 9.731], [4.224, 4.208, 9.322], [1.363, 6.534, 7.124], [1.624, 10.035, 6.01], [2.548, 6.826, 12.395], [1.277, 9.669, 3.616], [2.869, 12.765, 7.383], [2.469, 0.455, 9.372], [0.624, 12.228, 6.56], [7.26, 11.802, 3.935], [0.225, 11.853, 2.827], [4.958, 6.336, 8.316], [4.76, 5.884, 12.856], [0.285, 5.954, 9.293]], "Ge": [[12.976, 1.61, 10.494], [5.758, 12.177, 6.092], [13.646, 8.288, 9.98], [4.554, 10.308, 13.569], [4.502, 5.532, 1.49], [9.479, 10.819, 11.649], [8.959, 13.431, 3.506], [10.989, 7.394, 2.354], [5.678, 5.219, 6.273], [8.524, 3.237, 7.719], [7.643, 11.842, 8.91], [3.895, 3.547, 13.019], [10.79, 1.785, 4.483], [0.069, 4.614, 6.255], [5.589, 13.447, 2.751], [10.768, 2.822, 6.689], [9.191, 3.692, 11.096], [3.606, 8.241, 10.513], [3.615, 8.686, 3.011], [12.38, 2.974, 2.968], [8.616, 8.523, 8.392], [11.96, 11.483, 11.502], [1.12, 11.805, 11.649], [7.312, 6.439, 9.154], [10.093, 0.327, 9.399], [2.29, 12.229, 1.664], [6.379, 6.908, 4.612], [3.474, 0.902, 5.999], [10.513, 7.216, 11.55], [3.249, 3.143, 7.182], [0.249, 13.733, 4.508], [8.266, 9.501, 3.07], [0.29, 7.147, 3.696], [4.196, 13.804, 12.799], [11.258, 5.013, 10.373], [13.611, 8.411, 6.553], [10.51, 11.413, 1.109], [10.499, 4.588, 0.164], [2.276, 5.205, 10.578], [0.5, 4.406, 0.212]], "S": [[2.844, 6.598, 2.504], [5.503, 0.53, 5.126], [11.72, 4.845, 6.768], [12.19, 7.73, 4.974], [3.921, 11.862, 3.115], [2.344, 10.516, 0.086], [5.194, 1.893, 12.178], [1.819, 3.322, 11.984], [9.09, 3.029, 13.277], [8.989, 5.38, 8.049], [6.671, 3.186, 6.473], [0.955, 2.921, 7.439], [3.678, 3.402, 1.433], [12.27, 4.554, 12.551], [0.406, 13.478, 9.816], [3.733, 4.461, 5.402], [11.197, 0.228, 11.383], [7.755, 12.191, 11.116], [12.403, 11.577, 13.752], [5.133, 9.606, 11.563], [4.775, 8.483, 4.934], [8.872, 8.72, 10.862], [10.771, 4.54, 2.377], [6.636, 13.486, 7.889]], "Se": [[8.814, 10.172, 0.03], [12.488, 8.572, 12.03], [12.135, 9.018, 8.317], [9.629, 6.837, 0.017], [8.528, 1.962, 3.739], [9.974, 11.985, 8.355], [10.889, 13.291, 4.928], [3.647, 12.601, 10.757], [1.644, 9.891, 9.989], [6.553, 9.875, 8.289], [13.234, 7.267, 1.44], [10.761, 10.177, 3.12], [11.933, 1.208, 8.069], [2.272, 0.401, 0.297], [0.354, 4.35, 3.899], [13.387, 2.141, 1.032], [5.414, 8.866, 1.395], [5.778, 12.376, 0.016], [2.254, 1.253, 4.056], [7.34, 5.231, 11.244], [6.639, 5.724, 2.534], [8.432, 7.94, 5.092], [9.774, 13.638, 1.281]]}}, "run_times": ["melt and quench on a learned NEP in LAMMPS, and an anneal on PET-MAD-S 1.6, 6 runs (95 to 101 atoms): 1,021 to 1,389 s each on 4 vCPUs (AMD EPYC).", "r²SCAN+rVV10 relaxation in VASP, 6 runs (95 to 101 atoms): 369 to 1,253 s each on 16 vCPUs (AMD EPYC, Intel Xeon).", "r²SCAN response to a field in VASP, 4 runs (95 to 101 atoms): 1,661 to 2,906 s each on 16 vCPUs (AMD EPYC).", "r²SCAN+rVV10 force constants in VASP, 4 runs (95 to 101 atoms): 518 to 826 s each on 16 vCPUs (AMD EPYC).", "r²SCAN+rVV10 elastic constants in VASP, 6 runs (95 to 101 atoms): 789 to 1,938 s each on 16 vCPUs (AMD EPYC).", "HSE06 levels in VASP, 4 runs (95 to 101 atoms): 177 to 465 s each on 16 vCPUs (AMD EPYC).", "r²SCAN optical spectrum in VASP, 4 runs (95 to 101 atoms): 468 to 664 s each on 16 vCPUs (AMD EPYC)."]}